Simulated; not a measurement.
{"formula": "CoIr2", "space_group": "Pnma", "property": "plasma frequency and Fermi velocity", "method": {"name": "r²SCAN", "program": "The DFT code and BoltzTraP2 26.3.1", "known_error": "In our tests on 28 metals, its plasma frequencies missed the measured ones by 13% in the median and were mostly too high, most of all in the magnets Fe and FeSn, at 1.7 and 2.6 times the measured."}, "notes": ["BoltzTraP2 interpolated the bands from 10416 irreducible k-points. The sums over the Fermi surface are at 300 K, without spin–orbit coupling. The plasma frequency is Drude's, unscreened. All electrons are taken to have one mean free path λ, which isn't calculated. Correlations that make electrons heavier are left out.", "These are the figures of the magnetic order that is given, and can change much with that order.", "The remaining notes are on the crystal's structure and ground state.", "r²SCAN puts the magnetic metals Cr, Fe and Co too low in energy beside many of their compounds, so one that has been made can seem unstable, most of all where that element is among its competing phases.", "r²SCAN can give a metal moments that are too large, or that the real one lacks, and can choose the wrong order."], "caution": "The crystal's structure or ground state is in some doubt; see the notes after the results.", "structure": {"cell": {"a": 5.308, "b": 3.771, "c": 7.939}, "sites": [["Co", "4c", 0.1257, 0.25, 0.0856], ["Ir", "4c", 0.1197, 0.25, 0.7507], ["Ir", "4c", 0.1341, 0.25, 0.4193]], "relaxed_in": "r²SCAN", "starting_structure": "a calculated one from the Alexandria database"}, "values": {"plasma_frequency_eV": 2.74, "rms_fermi_velocity_1e5_m_per_s": 1.94, "resistivity_times_mean_free_path_1e-16_ohm_m2": 14.0, "lowest_plasma_frequency_eV": 2.46, "highest_plasma_frequency_eV": 3.1, "resistivity_times_mean_free_path_along_best_axis_1e-16_ohm_m2": 11.3, "resistivity_times_mean_free_path_along_worst_axis_1e-16_ohm_m2": 17.0}, "ground_state": {"method": "r²SCAN", "program": "dft", "energy_above_hull_meV_per_atom": 53, "magnetic_order": "antiferromagnetic"}, "notes_on_the_results": {"notes": ["The plasma frequency is 3.10 eV along b, 2.63 along a and 2.46 along c, with a root mean square of 2.74. On their own k-mesh, these sums have 1.01 states per eV and atom at the Fermi level.", "The resistivity times λ is 11.3 × 10⁻¹⁶ Ω m² along b, 14.9 along a and 17.0 along c, with a harmonic mean of 14.0.", "The remaining notes are on the crystal's structure and ground state.", "Another structure of this formula, one from Alexandria in space group Immm, lies 6 meV per atom below the crystal.", "In its magnetic order, a distortion shifts atoms by up to 0.03 Å, which is averaged out in the structure that is given."]}, "run_times": {"this_property": ["r²SCAN single point with band energies, 77 runs (24 atoms, 320 k-points, spin-polarised): from 74 s (bands at 160 k-points) to 7.3 min (bands at 248 k-points) on 16 vCPUs, summing to 3.9 h.", "BoltzTraP2, band interpolation and Boltzmann transport, 4 runs (24 atoms, 36 bands): from 6 s (72 irreducible k-points) to 13 s (1,308 irreducible k-points) on 4 vCPUs (AMD EPYC), summing to 34 s.", "BoltzTraP2, band interpolation and Boltzmann transport, 2 runs (24 atoms, 36 bands): 47 s (3,706 irreducible k-points) and 5.2 min (10,416 irreducible k-points) on 32 vCPUs (AMD EPYC).", "Together these used 66 vCPU-hours."]}}